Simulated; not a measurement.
{"formula": "Cu2InGaO4", "space_group": "P-3m1", "property": "point defect", "of": {"defect": "In on Ga's site"}, "method": {"name": "r²SCAN supercell at one k-point, searched from several starting structures in PBEsol, corrected for its size, and set against HSE06's band edges", "program": "VASP 6.6.1, with our DFT code for the band edges and the permittivity, and pydefect 0.10.1 for the correction"}, "notes": ["Charges from +2 to −2 were calculated, in a supercell of 96 atoms whose images lie 10.9 Å apart. There, at one mean-value k-point, away from Γ, VASP relaxed 14 defect structures with PBEsol, and then, with r²SCAN, the best at each charge that the defect held. A relaxation stops, often at its first step in the second functional, once it is predicted to gain under 4 meV more in the first or 8 meV in the second, and that gain is counted. One that runs out of steps may have up to 50 meV left. The size correction (after Kumagai and Oba) uses a static permittivity of 6.7 to 11.0 by axis.", "An electron that might trap itself beside it wasn't sought. Only the nearest neighbours are listed, so longer bonds may be left out.", "The remaining notes are on the crystal's structure and ground state.", "r²SCAN binds monovalent Cu in oxides too weakly against divalent Cu and the metal, by about 0.1 eV for each Cu atom in our test against measurement. So it makes Cu₂O unstable against CuO and Cu, though the real one is stable.", "r²SCAN puts Cu's and Ag's filled d levels too high, so such a compound's gap is typically 0.8 to 1.5 eV too narrow, and can close."], "caution": "Some of these results are doubtful; see the notes after them.", "values": {"host_band_gap_eV": 1.86, "stable_charges": [0], "transition_levels": [], "formation_energy_with_fermi_level_at_valence_band_top_eV": {"0": -0.3}, "formation_energy_with_fermi_level_in_mid_gap_eV": -0.3, "growth_for_these_energies": {"favours_the_defect": "most", "chemical_potentials_from_elements_at_0_K_eV": {"In": -2.31, "Ga": -2.95}, "in_equilibrium_with": ["the phases into which the crystal would decompose, in its place", "elemental Cu", "solid CuO from the Materials Project", "solid In₂O₃ from the Materials Project", "solid CuGaO₂ from the Materials Project"]}}, "structure": {"cell": {"a": 3.132, "c": 11.548}, "sites": [["Cu", "2d", "1/3", "2/3", 0.2584], ["In", "1a", 0, 0, 0], ["Ga", "1b", 0, 0, 0.5], ["O", "2d", "1/3", "2/3", 0.0992], ["O", "2d", "1/3", "2/3", 0.4177]], "relaxed_in": "r²SCAN", "starting_structure": "a calculated one from the Open Quantum Materials Database"}, "ground_state": {"method": "r²SCAN", "program": "our DFT code", "energy_above_hull_meV_per_atom": 66, "magnetic_order": "none"}, "notes_on_the_results": {"notes": ["Its formation energy is below zero at every Fermi level, so either the crystal takes up this defect in bulk, or a competing phase that would limit it isn't listed.", "Aligned by the mean electrostatic potential, HSE06's valence-band top lies 0.80 eV below r²SCAN's, and its conduction-band bottom 0.24 eV above r²SCAN's, whose gap is 0.83 eV with the supercell's settings. Unless it is said below, a deep level stays put while those edges move, so its depth changes by that edge's shift.", "The defect is neutral at every Fermi level, with no level in the gap.", "At a charge of 0, it has 6 O at 2.18 Å, where Ga had 6 O at 2.04 Å.", "These energies put the crystal 66 meV per atom above its competing phases of other formulas, so it is taken as level with them, which narrows the chemical potentials' range or fixes them.", "O₂ is taken as no richer than at 1000 K and 1 bar, and all else is at 0 K. No growth is in equilibrium with so unstable a crystal. Its own atoms' chemical potentials are on average 0.07 eV higher than those that are used, and one element's may be many times that, which would shift the formation energies, but not the levels."], "on_the_method": {"known_error": "This sort of defect wasn't checked systematically, but donors' levels deeper than 0.1 eV were 0.4 eV from measured ones on average, and anion vacancies' 0.6 eV; formation energies were 0.5 eV off for Schottky and Frenkel pairs, nearly all in halides, and a like calculation of neutral oxygen vacancies was 0.8 eV off."}}, "run_times": {"this_property": ["Our DFT code, r²SCAN single point (8 atoms, 144 k-points): 7 s on 4 vCPUs (Intel Xeon Platinum 8488C).", "Our DFT code, HSE06 single point with band energies (8 atoms, 225 k-points, bands at 3 k-points): 48 s on 16 vCPUs (AMD EPYC).", "Our DFT code, r²SCAN single point with band energies (8 atoms, 225 k-points, bands at 4 k-points): 7 s on 4 vCPUs (AMD EPYC).", "Our DFT code, r²SCAN DFPT Γ-point phonons, permittivity and Born charges with their ground state (8 atoms, 225 k-points, further k-points of its own for the field's response): 33 s on 16 vCPUs (AMD EPYC).", "pydefect, finite-size charge corrections, 12 runs: 2 to 3 s each on 4 vCPUs, summing to 27 s.", "Its runs, timed or not, include those on the perfect crystal, and any on an element, but not those behind its hull of competing phases."]}}